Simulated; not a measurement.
{"formula": "IrSb3", "space_group": "Im-3", "property": "sound speeds, the Debye temperature, and rough estimates of the thermal conductivity", "method": {"name": "Christoffel's equation for sound, starting from the crystal as relaxed in r²SCAN+rVV10", "program": "dft", "run_in": "r²SCAN+rVV10", "by_quantity": ["Debye temperature, longitudinal speed of sound, transverse speed of sound: r²SCAN+rVV10, from the elastic constants"], "in_general": "The elastic constants, from strained cells in the ground state's own method, give the speeds and the Debye temperature. Cahill's model gives the conductivity of a glass, and Slack's formula a rough one for the crystal, with no scattering calculated and the anharmonicity guessed from Poisson's ratio. In our test on 51 measured crystals, with r²SCAN's elastic constants, Slack's was typically off by a factor of 2.6, either way. The ground state's own program gives the stresses. Our own scripts fit the elastic constants to them, and apply the published formulas."}, "values": {"longitudinal_sound_speed_of_a_polycrystal_in_km/s": 4.72, "shear_sound_speed_of_a_polycrystal_in_km/s": 2.75, "Debye_mean_of_the_sound_speeds_in_km/s": 3.04, "highest_sound_speed_in_any_direction_in_km/s": 4.95, "lowest_sound_speed_in_any_direction_in_km/s": 2.57, "acoustic_impedance_of_a_polycrystal_in_MRayl": 43.5, "Debye_temperature_from_the_elastic_constants_in_K": 309, "least_lattice_thermal_conductivity_at_300_K_by_Cahill's_model_in_W/(m_K)": 0.62, "lattice_thermal_conductivity_at_300_K_by_Slack's_formula_in_W/(m_K)": 9.5}, "structure": {"cell": {"a": 9.294}, "sites": [["Ir", "8c", 0.25, 0.25, 0.25], ["Sb", "24g", 0, 0.1533, 0.3397]], "relaxed_in": "r²SCAN+rVV10", "starting_structure": "a measured one from the Crystallography Open Database"}, "notes_on_the_results": {"notes": ["Sound, from the elastic constants by the DFT code's r²SCAN+rVV10: in a polycrystal 4.72 km/s lengthwise and 2.75 in shear, from a bulk modulus of 113 GPa, a shear modulus of 69.7 GPa and a density of 9.23 g/cm³. Its acoustic impedance is 43.5 MRayl.", "The three waves' speeds in km/s are 4.95, 2.57 and 2.57 along a. Over all directions they range from 2.57 to 4.95.", "Debye temperature: 309 K, from a mean speed of 3.04 km/s, which is over the single crystal's directions and weights the slowest waves most.", "Cahill's model gives 0.62 W/(m K) at 300 K for the conductivity that its lattice would have as a glass, which is roughly the least that it could have.", "Slack's formula gives 9.5 W/(m K) at 300 K, for 16 atoms in the primitive cell and a Grüneisen parameter of 1.47, which is only guessed from Poisson's ratio, 0.24. No scattering of phonons was calculated."]}, "run_times": {"this_calculation": ["r²SCAN+rVV10 relaxation in a fixed cell for the elastic constants, 2 runs (16 atoms, 9×9×9 k-mesh, 5 steps): 3.4 to 6.1 min each on 16 vCPUs."]}}